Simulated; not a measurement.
{"material": "amorphous Zr oxynitride with 50% N", "nominal_atomic_percent": {"N": 30.77, "O": 30.77, "Zr": 38.46}, "how_its_cells_were_made": "The learned potential PET-MAD-S 1.6 cooled 6 melts of about 104 atoms (starting temperature 3600 to 4400 K) at 87 to 870 K/ps, with its pressure corrected to DFT's, to 45% of their starting temperature, and then to 300 K in a few ps. VASP, in r²SCAN+rVV10 without spin, then relaxed each glass's atoms and volume at 0 K. Springs kept the hot anions from pairing. So fast a quench leaves more disorder than a real glass has, and the composition may really crystallise or unmix.", "cell": "Number 6 of 6. One cell's values scatter about the glass's.", "atoms_in_the_cell": {"N": 32, "O": 32, "Zr": 40}, "structure": {"method": "A learned potential's quench, last relaxed in r²SCAN+rVV10 by our DFT code.", "cubic_cell_side_angstrom": 11.109, "positions_angstrom": {"N": [[0.27, 10.36, 0.93], [6.28, 6.96, 5.61], [10.12, 4.72, 2.73], [10.83, 5.56, 8.68], [6.72, 1.13, 0.12], [9.43, 1.98, 3.9], [5.39, 6.19, 8.36], [4.61, 3.93, 2.45], [6.63, 4.19, 6.15], [6.08, 5.72, 0.9], [1.92, 8.41, 9.56], [0.62, 1.49, 6.0], [6.28, 7.9, 2.7], [0.25, 7.36, 1.63], [3.68, 6.84, 2.48], [4.76, 3.77, 10.44], [10.7, 7.53, 6.87], [4.08, 1.52, 1.09], [0.02, 10.13, 3.8], [9.39, 10.63, 6.58], [8.96, 7.6, 4.33], [10.34, 2.58, 9.17], [9.12, 11.1, 9.52], [5.7, 9.73, 0.87], [7.27, 4.69, 3.66], [0.96, 1.92, 3.0], [6.42, 1.53, 5.53], [3.2, 0.39, 6.42], [2.32, 5.62, 10.23], [3.5, 0.04, 9.67], [7.63, 3.43, 9.03], [6.32, 9.81, 6.2]], "O": [[2.78, 5.93, 7.19], [1.63, 2.76, 0.01], [6.48, 9.25, 9.35], [4.51, 7.23, 10.74], [8.28, 5.67, 7.54], [2.13, 4.5, 2.03], [10.26, 8.15, 10.0], [4.02, 8.62, 7.66], [4.4, 5.13, 4.63], [1.94, 3.86, 4.89], [8.75, 2.12, 6.91], [8.04, 10.48, 3.82], [3.97, 1.84, 4.28], [2.36, 2.6, 8.59], [7.71, 6.73, 10.02], [2.76, 9.26, 1.12], [1.17, 9.68, 6.25], [4.45, 3.21, 6.99], [9.91, 2.26, 1.11], [2.81, 9.77, 3.67], [0.94, 10.94, 8.81], [6.35, 0.7, 8.4], [6.72, 2.03, 2.81], [8.09, 8.4, 7.57], [9.94, 4.61, 5.74], [8.77, 10.98, 1.39], [8.58, 8.13, 1.1], [0.79, 3.84, 7.17], [5.44, 10.34, 3.54], [1.23, 6.66, 4.67], [7.77, 3.58, 0.64], [10.99, 4.89, 11.1]], "Zr": [[3.08, 2.46, 2.57], [0.31, 3.66, 1.46], [6.47, 2.54, 7.43], [8.01, 5.67, 5.45], [3.82, 5.5, 0.65], [0.61, 6.79, 10.65], [10.47, 0.62, 2.5], [5.02, 0.06, 5.37], [5.71, 3.2, 4.35], [8.52, 3.43, 2.59], [6.61, 7.72, 0.41], [5.51, 10.84, 10.23], [9.43, 7.1, 8.45], [4.36, 8.96, 2.37], [10.56, 0.82, 7.96], [1.63, 11.07, 4.87], [0.78, 5.89, 6.56], [5.69, 5.97, 2.98], [2.58, 5.59, 3.72], [10.31, 8.98, 5.58], [4.88, 5.27, 6.61], [8.59, 2.05, 10.48], [1.91, 10.13, 10.61], [9.38, 3.92, 7.8], [6.04, 8.05, 7.43], [9.62, 9.72, 0.03], [9.59, 6.82, 2.47], [3.37, 2.14, 10.33], [7.81, 10.38, 8.03], [2.49, 2.56, 6.61], [6.83, 0.03, 2.01], [11.08, 3.02, 4.81], [0.91, 3.92, 9.36], [6.55, 5.1, 9.81], [1.16, 9.03, 2.4], [2.58, 10.04, 7.74], [8.36, 0.82, 5.21], [3.38, 7.0, 9.03], [7.07, 8.68, 4.43], [5.78, 2.95, 0.98]]}}, "density": {"method": "The volume that VASP's r²SCAN+rVV10 gave after the learned potential's quench.", "known_error": "It was 4% from the measured density (root mean square) in 45 oxide glasses and dense films.", "g_per_cm3": 5.58}, "thermal_conductivity": {"method": "Calculated by the harmonic theory of Allen and Feldman, in r²SCAN+rVV10 without spin, by our plane-wave PAW DFT code. That relaxed the cell's atoms again at its volume, to 0.003 eV/Å, and found its force constants by perturbation theory, at 500 eV and Γ. They were interpolated to 4×4×4 wavevectors, with the long-ranged forces of the Born charges. A mode's diffusivity sums its couplings to the others by the heat flux, and we gave that sum's delta function a Gaussian's standard deviation of 1.1 meV, which is four spacings of the lower half of the modes. The modes have Bose–Einstein statistics, and the structure is frozen at every temperature. Anharmonicity, the long free paths of sound waves, any electrons' heat and a film's interfaces are left out.", "known_error": "It usually reads low, and it failed its check on films. For about 55 bulk oxide glasses at room temperature, it gave a median 0.8 of the measured value, and 0.65 to 1.1 for eight in ten. About a quarter of those were measured as diffusivities, which we multiplied by our own heat capacities. For 19 oxide and nitride films the median was 0.8 too, but that range was 0.5 to 1.6, and it predicted the changes between one laboratory's films no better than assuming none. In–Zn and In–Ga–Zn oxides read 0.45 to 0.75, and no oxide of Hf or Zr could be checked. Other temperatures are nearly unchecked, and the cold values can be much lower still, as Si₃N₄'s was at 100 K.", "at_300_k_w_per_m_k": 1.02, "along_x_y_and_z_at_300_k_w_per_m_k": [1.04, 0.976, 1.06], "by_temperature_w_per_m_k": {"100 K": 0.507, "150 K": 0.713, "200 K": 0.856, "250 K": 0.955, "300 K": 1.02, "400 K": 1.11, "500 K": 1.15, "600 K": 1.18}}, "dielectric_response": {"method": "Perturbation theory in r²SCAN+rVV10 by our DFT code, on a shifted 2×2×2 mesh, with the ions' part from the harmonic modes at Γ. One soft mode can dominate that part in a cell.", "known_error": "These weren't themselves checked against measurements. In 356 oxide cells both constants were a median 2% above those of a method in VASP, whose static constant erred by about 25% against measured oxides. That one was 1.6 to 1.8 times too high for five of nine films with much La or Zr, and only 0.4 to 0.6 of the four highest measured constants, those of Nb₂O₅, SrTa₂O₆, LaLuO₃ and a bismuth borate.", "electronic_dielectric_constant": 6.58, "static_dielectric_constant": 35.0, "mean_born_charges_e": {"N": -3.55, "O": -2.88, "Zr": 5.14}}, "notes_on_the_results": {"remarks": ["5 of the 6 melts showed Bragg peaks at first, and ended amorphous only when cooled again, faster."]}, "run_times": ["r²SCAN+rVV10 relaxation, perturbation theory with a field and Allen–Feldman sums in our DFT code (104 atoms): 564 s on 16 vCPUs (AMD EPYC)."]}